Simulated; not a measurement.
{"material": "amorphous SiO₂/largely crystalline HfO₂ with an oxide layer of 75% Tc and 25% Nb", "family": "dipole layers between amorphous silica and largely crystalline hafnia", "design": {"dopant": "Nb", "codopant": "Tc", "share": 75}, "added_cations_1e14_per_cm2": {"Nb": 1.81, "Tc": 5.44}, "method": "Learned potentials made this structure. NEP89 quenched the two films, and PET-MAD relaxed them, and then, with every mass set to 25 u, melted the middle of the stack at 5000 K, held it at 3200 K for 4.5 ps, cooled it to 1400 K in 9 ps and then to 100 K, and relaxed it. r²SCAN at 500 eV (PAW, Γ point, dipole correction) then relaxed it for up to 12 steps, towards 0.12 eV/Å. Atoms tagged 0 stayed where the potentials put them, and those tagged 2 moved as one body. The undoped stacks' and crystalline oxides' values were calculated beforehand in the DFT code, with the same PAW files. A threshold shift is the vacuum step of a blank, which is the same stack with a layer of HfO₂, less this stack's. In trials with Tc alone, no chain of bonds joined the silica to the hafnia in 8 of 11 cells. The shift of such a cell is that of two separate faces with the oxide between them, and not of a bonded gate stack.", "check_against_measurements": "This method missed its check: for six elements, differences between mean shifts were 0.32 V off, where 0.25 was allowed and predicting no change gives 0.44. That supports a large change's direction, and not its size. The other quantities are unchecked. No measured shift was compared for Nb. No measured shift was compared for Tc.", "limits": "There is no silicon channel, gate metal or fixed charge, and the layer was put at the interface by hand. The potentials have no explicit long-range electrostatics. PET-MAD's energies favour large dipoles more than r²SCAN's do, so it probably exaggerates differences between layers. The slab's free faces can set its gap. The melt's height is fixed by an assumed volume for each oxide, which the added thickness mostly repeats.", "note": "This is one small glass. Its step scatters from glass to glass by 0.6 to 1.2 V, depending on the layer, so only the mean of many is a prediction. A state's shares are as the DFT code divides it among the atoms, and another division would give other shares.", "zero_of_the_shifts": "The blank only adds HfO₂ to HfO₂, which should shift nothing, yet its vacuum step lies 0.26 ± 0.05 V from that of the stack with no layer, for an unknown cause. So the zero of these shifts is unsure by about that much, and those from the blank were mostly more negative than the measured ones.", "left_out_of_the_mean_because": "the gap was under 0.2 eV", "r2SCAN": {"vacuum_step_hafnia_less_silica_eV": -3.27, "slab_gap_eV": 0.024, "highest_filled_state_shares": {"Si": 0.03, "O": 0.96, "Hf": 0.0, "Tc": 0.0, "Nb": 0.0}, "lowest_empty_state_shares": {"Si": 0.0, "O": 0.45, "Hf": 0.01, "Tc": 0.53, "Nb": 0.01}, "threshold_shift_V": 1.248, "largest_force_left_eV_per_angstrom": 0.106, "dopants": {"Nb": {"effective_coordination_number": 3.92, "oxygen_bond_angstrom": 1.87, "share_of_its_oxygens_on_Si": 0.4, "share_of_its_oxygens_on_Hf": 0.2}, "Tc": {"effective_coordination_number": 3.8, "oxygen_bond_angstrom": 1.721, "share_of_its_oxygens_on_Si": 0.0, "share_of_its_oxygens_on_Hf": 0.3}}, "Si_O_Si_bridges": 46, "oxygens_on_one_Si": 4, "O_O_bonds": 0}, "structure_from_the_learned_potentials": {"cell_angstrom": [10.5, 10.5, 32.0], "elements": "Si O Si O Si O Si Si O O O Si O Si O O O Si O O O O Si O Si O O O O Si O O O O O O Si Si Si Si Si O O O O O Si O O O O O O O O O Si O O O Si Si O O O Si O Si O O Si Si O O Hf Hf O O Hf O Hf O O O O Hf Hf O Hf O Hf O O Hf O O O O O Hf O Hf O O O O Hf O O O O Hf O O Hf O O Hf Hf O O Hf O Hf Hf O Hf O O O Hf O O O Hf O O O O O O Hf Hf O O O O O O Tc O Tc Tc O O Nb O O Tc Tc O O O O O O O O O Tc O O O O O O Nb O", "tags": "0101000011111101111111011001100100101110100001111000001000010100110100101212211221211221122211122111212111112212111122111222121212212212221212221111111111111111111111111111111111", "positions_angstrom": [[3.743, 9.258, 7.396], [5.16, 3.716, 11.069], [0.996, 9.025, 6.554], [6.094, 1.375, 10.872], [5.669, 6.847, 7.562], [3.729, 0.395, 7.609], [1.188, 6.043, 6.235], [9.689, 3.949, 6.003], [7.36, 0.31, 12.868], [5.514, 2.33, 13.248], [10.121, 4.022, 12.26], [8.72, 1.3, 9.459], [1.378, 7.688, 10.41], [0.943, 4.002, 11.323], [6.398, 7.084, 8.987], [7.718, 7.205, 13.17], [2.376, 0.036, 12.615], [6.318, 6.551, 12.56], [0.418, 4.417, 9.846], [8.822, 0.111, 10.541], [5.809, 5.133, 13.244], [1.482, 2.457, 11.364], [3.985, 4.706, 6.356], [9.535, 1.538, 12.6], [2.225, 0.955, 11.305], [5.349, 4.508, 5.43], [6.988, 3.467, 7.264], [8.862, 2.675, 10.306], [4.921, 10.279, 12.664], [10.188, 5.199, 8.669], [9.614, 4.097, 7.63], [9.436, 9.281, 12.73], [8.946, 6.193, 8.953], [3.477, 3.138, 6.594], [1.836, 5.299, 11.751], [4.702, 2.614, 8.676], [6.0, 3.712, 12.494], [8.953, 7.792, 12.279], [4.896, 2.317, 10.271], [4.295, 1.884, 7.292], [9.004, 2.926, 11.923], [2.595, 9.152, 6.246], [4.532, 5.652, 7.606], [8.241, 4.316, 5.298], [0.747, 9.041, 8.165], [3.62, 1.451, 10.677], [1.333, 6.872, 11.842], [8.414, 7.943, 10.732], [10.27, 6.856, 12.316], [8.18, 1.117, 6.26], [0.695, 7.567, 5.887], [9.844, 1.242, 8.269], [0.072, 10.287, 6.066], [0.232, 5.026, 5.417], [1.616, 10.408, 10.172], [2.716, 5.594, 5.831], [6.854, 4.629, 6.112], [5.634, 1.477, 6.479], [7.288, 1.22, 8.67], [7.599, 3.476, 12.422], [9.772, 1.103, 6.618], [8.807, 0.154, 12.179], [5.046, 8.304, 7.059], [3.22, 8.6, 8.789], [6.918, 5.95, 11.106], [7.692, 6.749, 9.91], [6.85, 6.189, 6.622], [1.735, 8.948, 9.459], [0.929, 5.877, 7.846], [10.278, 2.436, 5.819], [5.947, 0.945, 12.452], [7.044, 1.832, 7.174], [6.905, 1.296, 22.883], [3.052, 3.046, 24.689], [5.465, 1.326, 21.405], [1.804, 6.537, 26.276], [5.907, 4.792, 26.7], [1.626, 4.844, 22.756], [2.759, 10.047, 22.554], [0.657, 4.788, 26.702], [1.804, 3.04, 26.276], [4.166, 1.169, 23.009], [8.302, 3.039, 24.69], [6.547, 10.066, 21.128], [9.371, 3.028, 21.165], [9.716, 8.288, 25.172], [7.054, 3.04, 26.276], [4.024, 10.126, 20.841], [2.705, 3.039, 22.557], [0.659, 8.288, 26.696], [4.466, 8.292, 25.171], [5.581, 10.041, 24.886], [9.381, 3.082, 16.681], [5.479, 4.716, 21.386], [4.065, 6.735, 18.167], [0.659, 1.29, 26.699], [8.301, 6.543, 24.689], [9.446, 1.281, 23.032], [1.419, 3.199, 17.464], [5.575, 8.273, 21.313], [3.1, 4.793, 26.648], [8.029, 6.507, 22.605], [0.33, 6.536, 24.886], [6.904, 4.747, 22.872], [4.185, 8.301, 22.901], [1.622, 8.283, 22.619], [8.036, 10.051, 22.594], [9.448, 8.292, 22.995], [0.332, 3.04, 24.886], [3.05, 10.039, 24.688], [9.426, 10.054, 21.117], [9.716, 4.788, 25.173], [5.612, 4.495, 19.193], [6.527, 6.484, 21.155], [0.127, 1.327, 21.322], [4.143, 3.026, 21.211], [8.351, 1.293, 26.647], [1.803, 10.038, 26.273], [0.06, 8.292, 21.225], [3.97, 6.606, 20.815], [9.426, 6.512, 21.147], [9.717, 1.29, 25.172], [5.908, 1.29, 26.701], [7.052, 6.541, 26.275], [8.029, 3.02, 22.629], [3.101, 8.29, 26.646], [2.752, 6.55, 22.536], [3.1, 1.292, 26.641], [6.938, 8.281, 22.821], [8.348, 4.791, 26.644], [4.466, 4.791, 25.172], [9.44, 4.778, 23.039], [8.352, 8.291, 26.648], [8.3, 10.042, 24.69], [0.112, 4.734, 21.33], [5.58, 3.04, 24.887], [3.051, 6.54, 24.689], [5.909, 8.293, 26.699], [3.694, 9.053, 14.928], [0.328, 10.039, 24.886], [9.386, 6.9, 16.801], [4.468, 1.29, 25.17], [7.054, 10.04, 26.277], [5.58, 6.542, 24.885], [2.038, 0.759, 18.364], [5.099, 7.595, 12.64], [10.002, 8.224, 19.124], [4.17, 4.931, 22.976], [10.226, 1.633, 19.046], [6.264, 2.996, 18.55], [1.339, 6.212, 17.843], [2.514, 3.218, 15.92], [0.164, 7.584, 17.63], [7.952, 2.928, 18.752], [1.623, 1.242, 22.781], [2.812, 9.988, 19.199], [3.493, 4.58, 16.005], [1.446, 10.122, 20.827], [10.24, 3.084, 18.11], [5.851, 8.938, 17.647], [2.779, 4.647, 19.276], [1.328, 3.023, 21.034], [1.537, 3.288, 14.56], [6.1, 8.212, 19.221], [3.463, 1.84, 15.883], [5.458, 1.57, 19.21], [0.759, 8.807, 16.661], [4.243, 9.692, 17.837], [5.991, 7.816, 16.425], [2.796, 6.323, 19.174], [1.419, 6.452, 20.768], [2.125, 8.245, 19.046], [7.002, 10.126, 17.37], [2.264, 7.65, 12.869], [5.986, 3.011, 16.909], [6.629, 3.019, 21.094], [3.656, 8.968, 13.214], [10.159, 4.515, 19.104]]}, "structure_after_r2SCAN": {"cell_angstrom": [10.5, 10.5, 32.0], "elements": "Si O Si O Si O Si Si O O O Si O Si O O O Si O O O O Si O Si O O O O Si O O O O O O Si Si Si Si Si O O O O O Si O O O O O O O O O Si O O O Si Si O O O Si O Si O O Si Si O O Hf Hf O O Hf O Hf O O O O Hf Hf O Hf O Hf O O Hf O O O O O Hf O Hf O O O O Hf O O O O Hf O O Hf O O Hf Hf O O Hf O Hf Hf O Hf O O O Hf O O O Hf O O O O O O Hf Hf O O O O O O Tc O Tc Tc O O Nb O O Tc Tc O O O O O O O O O Tc O O O O O O Nb O", "tags": "0101000011111101111111011001100100101110100001111000001000010100110100101212211221211221122211122111212111112212111122111222121212212212221212221111111111111111111111111111111111", "positions_angstrom": [[3.743, 9.258, 7.396], [5.185, 3.67, 11.061], [0.996, 9.025, 6.554], [6.039, 1.295, 10.909], [5.669, 6.847, 7.562], [3.729, 0.395, 7.609], [1.188, 6.043, 6.235], [9.689, 3.949, 6.003], [7.333, 0.242, 12.864], [5.538, 2.344, 13.268], [10.155, 3.953, 12.3], [8.72, 1.283, 9.448], [1.361, 7.616, 10.356], [0.937, 3.955, 11.306], [6.398, 7.084, 8.987], [7.747, 7.156, 13.157], [2.408, 0.002, 12.602], [6.368, 6.51, 12.515], [0.38, 4.415, 9.867], [8.807, 0.089, 10.539], [5.821, 5.126, 13.218], [1.439, 2.395, 11.305], [3.985, 4.706, 6.356], [9.504, 1.486, 12.632], [2.214, 0.918, 11.274], [5.349, 4.508, 5.43], [6.988, 3.467, 7.264], [8.867, 2.64, 10.33], [4.874, 10.334, 12.915], [10.188, 5.199, 8.669], [9.614, 4.097, 7.63], [9.427, 9.245, 12.732], [8.946, 6.193, 8.953], [3.477, 3.138, 6.594], [1.841, 5.246, 11.739], [4.702, 2.614, 8.676], [6.029, 3.703, 12.471], [8.968, 7.76, 12.252], [4.892, 2.278, 10.256], [4.295, 1.884, 7.292], [9.017, 2.883, 11.938], [2.595, 9.152, 6.246], [4.532, 5.652, 7.606], [8.241, 4.316, 5.298], [0.747, 9.041, 8.165], [3.601, 1.429, 10.658], [1.329, 6.814, 11.78], [8.389, 7.937, 10.732], [10.278, 6.817, 12.284], [8.18, 1.117, 6.26], [0.695, 7.567, 5.887], [9.844, 1.242, 8.269], [0.072, 10.287, 6.066], [0.232, 5.026, 5.417], [1.594, 10.331, 10.21], [2.716, 5.594, 5.831], [6.854, 4.629, 6.112], [5.634, 1.477, 6.479], [7.288, 1.22, 8.67], [7.622, 3.459, 12.44], [9.772, 1.103, 6.618], [8.785, 0.111, 12.169], [5.046, 8.304, 7.059], [3.22, 8.6, 8.789], [6.952, 5.903, 11.08], [7.696, 6.739, 9.881], [6.85, 6.189, 6.622], [1.731, 8.899, 9.44], [0.929, 5.877, 7.846], [10.278, 2.436, 5.819], [5.927, 0.928, 12.5], [7.044, 1.832, 7.174], [7.407, 0.986, 22.205], [3.535, 2.733, 24.009], [5.98, 1.014, 20.734], [2.286, 6.225, 25.596], [6.39, 4.479, 26.02], [2.122, 4.539, 22.068], [3.259, 9.734, 21.888], [1.14, 4.476, 26.022], [2.287, 2.727, 25.596], [4.664, 0.86, 22.332], [8.785, 2.726, 24.01], [7.061, 9.757, 20.444], [9.894, 2.713, 20.486], [10.198, 7.975, 24.492], [7.537, 2.727, 25.596], [4.54, 9.802, 20.188], [3.206, 2.735, 21.87], [1.142, 7.976, 26.016], [4.949, 7.979, 24.491], [6.064, 9.729, 24.206], [9.835, 2.783, 16.007], [5.987, 4.398, 20.711], [4.612, 6.397, 17.432], [1.142, 0.978, 26.019], [8.784, 6.23, 24.009], [9.945, 0.971, 22.348], [1.898, 2.874, 16.748], [6.072, 7.967, 20.65], [3.583, 4.481, 25.968], [8.516, 6.19, 21.927], [0.812, 6.224, 24.206], [7.397, 4.427, 22.204], [4.68, 7.992, 22.24], [2.113, 7.982, 21.976], [8.542, 9.74, 21.906], [9.937, 7.978, 22.319], [0.815, 2.728, 24.206], [3.533, 9.726, 24.008], [9.946, 9.745, 20.444], [10.199, 4.475, 24.493], [6.124, 4.196, 18.524], [7.01, 6.169, 20.499], [0.642, 1.015, 20.64], [4.654, 2.709, 20.535], [8.834, 0.981, 25.967], [2.286, 9.726, 25.593], [0.567, 7.964, 20.565], [4.454, 6.375, 20.112], [9.909, 6.196, 20.474], [10.2, 0.978, 24.492], [6.391, 0.977, 26.021], [7.535, 6.228, 25.595], [8.544, 2.712, 21.943], [3.584, 7.977, 25.966], [3.24, 6.252, 21.838], [3.583, 0.979, 25.961], [7.434, 7.975, 22.146], [8.831, 4.478, 25.964], [4.949, 4.479, 24.492], [9.936, 4.463, 22.353], [8.834, 7.978, 25.968], [8.783, 9.729, 24.01], [0.628, 4.436, 20.639], [6.063, 2.728, 24.207], [3.534, 6.228, 24.009], [6.392, 7.98, 26.019], [3.723, 8.717, 14.908], [0.81, 9.726, 24.206], [9.879, 6.643, 16.119], [4.951, 0.977, 24.49], [7.537, 9.728, 25.597], [6.063, 6.23, 24.205], [2.59, 0.557, 17.81], [5.164, 7.589, 12.553], [10.514, 7.902, 18.473], [4.658, 4.63, 22.278], [10.729, 1.32, 18.323], [6.839, 2.715, 17.906], [1.856, 5.962, 17.12], [3.231, 2.796, 15.399], [0.653, 7.335, 16.945], [8.53, 2.694, 18.142], [2.12, 0.931, 22.099], [3.335, 9.714, 18.545], [4.244, 4.101, 15.693], [1.967, 9.79, 20.156], [10.727, 2.783, 17.414], [6.47, 8.763, 17.08], [3.254, 4.401, 18.639], [1.846, 2.712, 20.353], [2.52, 2.927, 13.89], [6.638, 7.849, 18.562], [4.069, 1.359, 15.555], [6.03, 1.287, 18.55], [1.174, 8.613, 16.018], [4.901, 9.569, 17.3], [6.531, 7.766, 15.755], [3.325, 6.072, 18.431], [1.898, 6.183, 20.111], [2.654, 7.976, 18.297], [7.707, 9.887, 16.951], [2.276, 7.606, 12.793], [6.613, 2.7, 16.263], [7.145, 2.714, 20.415], [3.715, 8.831, 13.2], [10.682, 4.215, 18.4]]}, "run_times": ["melt and quench of 2 cells with the learned potential PET-MAD, 64 runs (178 atoms): 2,289 to 5,426 s each on 4 vCPUs (AMD EPYC, Intel Xeon).", "r²SCAN relaxation, 127 runs (178 atoms): 216 to 880 s each on 16 vCPUs (AMD EPYC, Intel Xeon).", "HSE06 single point, 4 runs (178 atoms): 954 to 1,669 s each on 16 vCPUs (AMD EPYC, Intel Xeon)."]}